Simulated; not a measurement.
{"formula": "Au2InAsSe4", "space_group": "P1", "property": "band gap under pressure", "method": {"name": "r²SCAN+rVV10, from cells of slightly less and more volume with the shape and atoms relaxed, at 0 K", "program": "dft", "known_error": "In our tests of r²SCAN on nine mostly stiff crystals without moments, the gap's dE/d ln V was on average 1.0 eV from the measured one and its dE/dP 7 meV per GPa, though a soft crystal's error per GPa can be many times that."}, "notes": ["The slopes leave out spin–orbit coupling, which can change them."], "caution": "The crystal's structure or ground state is in some doubt; see the notes after the results.", "structure": {"cell": {"a": 6.412, "b": 6.325, "c": 6.739, "alpha": 61.45, "beta": 85.86, "gamma": 59.9}, "sites": [["Au", "1a", 0, 0, 0], ["Au", "1a", 0.079, 0.4827, 0.5788], ["In", "1a", 0.2827, 1.007, 0.5281], ["As", "1a", 0.5352, 0.4963, 0.2835], ["Se", "1a", 0.1782, 0.6728, 0.8487], ["Se", "1a", 0.5399, 0.1632, 0.6807], ["Se", "1a", 0.6528, 0.7783, 0.3449], ["Se", "1a", 0.9199, 0.3078, 0.1521]], "relaxed_in": "r²SCAN+rVV10", "starting_structure": "a calculated one from the Alexandria database"}, "values": {"gap_slope_with_pressure_meV_per_GPa": -307, "gap_slope_with_log_volume_eV": 5.58, "least_direct_gap_slope_with_log_volume_eV": 3.36, "hydrostatic_bulk_modulus_GPa": 18.2}, "ground_state": {"method": "r²SCAN+rVV10", "program": "dft", "energy_above_hull_meV_per_atom": 122, "band_gap_eV": 0.96, "band_gap_with_spin_orbit_eV": 0.87, "magnetic_order": "none"}, "notes_on_the_results": {"notes": ["With 2% less and more volume (steps of 0.02 in ln V), and the shape and atoms relaxed, the pressure changes by +0.42 and −0.30 GPa, which is a bulk modulus of 18.2 GPa. Each 1% of volume changes a by −0.40%, b by 0.18% and c by 0.38%, and the angles too.", "The r²SCAN+rVV10 gap changes by −111 meV when squeezed and by +112 meV when stretched, so dE/d ln V is 5.58 eV and dE/dP is −306.9 meV per GPa.", "The least direct gap changes by −69 meV when squeezed and by +66 meV when stretched, so its dE/d ln V is 3.36 eV and its dE/dP is −184.8 meV per GPa.", "The remaining notes are on the crystal's structure and ground state.", "The crystal's relaxation moved far from the starting structure.", "At its size, the gap in r²SCAN+rVV10 is typically 20 to 40% too narrow, by our tests, and can be under half the real one."]}, "run_times": {"this_property": ["r²SCAN+rVV10 relaxation in a fixed cell, 11 runs (8 atoms, 210 k-points): from 29 s (4 steps) to 1.8 min (8 steps) on 16 vCPUs (AMD EPYC), summing to 10 min.", "r²SCAN+rVV10 single point with band energies, 3 runs (8 atoms, bands at 99 k-points): from 13 s (48 k-points) to 18 s (5×5×5 k-mesh) on 16 vCPUs (AMD EPYC), summing to 46 s.", "Together these used 3.0 vCPU-hours."]}}